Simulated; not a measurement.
{"formula": "Li2B2O4(OH)4", "space_group": "P2_1/c", "property": "refractive index and optical absorption", "method": {"name": "r²SCAN+rVV10 by independent particles, moved to HSE06's gap, without excitons, local fields, phonons or spin–orbit coupling", "program": "dft", "known_error": "In our tests on 54 crystals with direct gaps over 1.2 eV, it missed the refractive index measured below the gap by 3% on average, while Abbe numbers were about a quarter too high, and absorption near the edge was often only half the measured."}, "notes": ["Local fields would lower the index and the absorption most for light polarised perpendicular to its layers. In our tests on four layered semiconductors, that index less the one within the layers was 0.2 to 0.6 too high, so a large birefringence may be half the real one, and a small one many times too small or of the wrong sign.", "Local fields, which are strong in an O–O pair, would lower the index most along its bond, and can halve the birefringence.", "The onsets share the error of HSE06's gap. In our tests on 19 crystals other than halides to which it gave over 6 eV, HSE06 missed the measured gap, mostly an edge of absorption, by 0.65 eV on average, and was usually too narrow.", "Coordinates of k are in the reciprocal axes of the conventional cell.", "The remaining notes are on the crystal's structure and ground state.", "The gap in r²SCAN+rVV10 is typically 20 to 30% too narrow, by our tests."], "values": {"refractive_index_at_long_wavelengths": 1.54, "electronic_permittivity": 2.38, "refractive_index_at_589_nm": 1.55, "refractive_index_at_589_nm_by_polarisation": {"at 9° from c": 1.49, "along b": 1.54, "nearly perpendicular to the bc plane": 1.62}, "birefringence_at_long_wavelengths": 0.122, "birefringence_at_589_nm": 0.128, "abbe_number": 78, "onset_of_direct_absorption_at_1_per_μm_eV": 6.19, "onset_above_band_gap_eV": 0.09, "onset_of_direct_absorption_at_10_per_μm_eV": 7.99, "direct_absorption_at_589_nm_per_μm": 0, "efficiency_of_an_ideal_solar_cell_0.5_μm_thick_by_direct_absorption_percent": 0.0}, "structure": {"cell": {"a": 6.954, "b": 7.775, "c": 4.987, "beta": 98.92}, "sites": [["Li", "4e", 0.0971, 0.1744, 0.0623], ["H", "4e", 0.3439, 0.7207, 0.2603], ["H", "4e", 0.3963, 0.1339, 0.4149], ["B", "4e", 0.2004, 0.5332, 0.0287], ["O", "4e", 0.0528, 0.6235, 0.8231], ["O", "4e", 0.1046, -0.0006, 0.7719], ["O", "4e", 0.2557, 0.127, 0.415], ["O", "4e", 0.3565, 0.6537, 0.0985]], "relaxed_in": "r²SCAN+rVV10", "starting_structure": "a measured one from the Crystallography Open Database"}, "ground_state": {"method": "r²SCAN+rVV10", "program": "dft", "energy_above_hull_meV_per_atom": 97, "magnetic_order": "none"}, "notes_on_the_results": {"notes": ["Every transition is moved up by 1.69 eV, which makes the least direct gap 6.10 eV, as in HSE06. That is also its band gap, to within 0.02 eV.", "The transition across r²SCAN+rVV10's least direct gap, at the zone-boundary point k = (0.5, 0, 0), is weak: its Kane energy 2|p|²/m is 0.15 eV, as a mean over polarisations. The first transition at that point whose mean Kane energy is 1 eV or more lies 2.52 eV higher.", "Some polarisation reaches 1 per μm at 6.13 eV, and at 7.06 eV all of them do, a spread of 0.94 eV. The first polarisation lies along c and the last at 19° from a, 79° apart.", "Up to 13 eV, the mean ε₂, smoothed, has peaks of 1.7 at 8.7 eV, 1.7 at 9.5 eV and 1.3 at 11.3 eV."]}, "run_times": {"this_property": ["HSE06 single point with band energies (32 atoms, 20 k-points, bands at 6 k-points): 12 s on 16 vCPUs (AMD EPYC).", "r²SCAN+rVV10 single point with independent-particle optics, 2 runs (32 atoms, 72 k-points): 15 s (1 k-point for the optics, 47 empty bands) and 1.9 min (71 empty bands) on 16 vCPUs (AMD EPYC).", "Together these used 37 vCPU-minutes."]}}